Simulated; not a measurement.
{"molecule": "ScCl3(CO)", "what": "How carbonyltrichloroscandium ionises, takes up an electron and breaks into ions, in the gas", "formula": "CCl3OSc", "ligands": {"CO": "carbonyl"}, "about": "Each species is calculated as one molecule in vacuum, in its lowest form found. Molecules are chosen to fill series, and some have never been made.", "series": ["The ions of MCl3(CO), in the gas", "The ions of ScCl3L (L neutral), in the gas", "Ions by the loss of Cl from MCl3(CO), in the gas", "Ions by the loss of Cl from ScCl3L (L neutral), in the gas", "Ions by the loss of CO from MCl3(CO), in the gas", "Ions by the loss of L from ScCl3L (L neutral), in the gas"], "method": {"program": "PySCF 2.15.1, with density fitting. Our own code converges most of its orbitals, by direct minimisation, moves the atoms, and does some of its sums in a faster order.", "structures": "Relaxed in ωB97X-D3(BJ) and def2-TZVP (def2-SVP on C and H past 12 atoms), with core potentials beyond Kr, and with diffuse s and p functions for an anion. Differences of its forces gave the harmonic vibrations. Hirshfeld's charges and spins rest on spherical, spin-restricted Hartree–Fock atoms in their ground configurations, with fractional fillings.", "search": "A neutral's shapes, conformers and spins were searched with the learned potential OrbMol-v2, and then with DFT. Each ion was relaxed in its likely spins, first in def2-SVP, from the neutral's structure, from forms that the potential proposed and, with up to 8 atoms, from stretched and bent ones. It's the lowest form that any start reached, even if its bonds changed. Other isomers weren't searched for, and may lie lower. For ScCl3(CO)⁺ and ScCl2(CO)⁺, a low form with other bonds that the search had passed over was then tried in ωB97M-V. Whatever its spin, such a further form is given only if, with the shared terms, it's over 0.05 eV below the first in ωB97M-V, and below it in another functional too.", "energies": "Differences of single points on those structures, with all electrons and scalar relativity (X2C), in x2c-TZVPPall with diffuse s, p and d functions (on H, x2c-TZVPall with a diffuse s). Each electronic state is the lowest found in ωB97X-D3(BJ), and the other methods start from it. Open shells are unrestricted, and so is a singlet where that was found to lower it. The main method is ωB97M-V, whose VV10 term is added after convergence, and B2GP-PLYP is a double hybrid. Each species has the spin that is lowest in ωB97M-V, unless all three other functionals put another lower. PBE0, and r²SCAN more so, tend to spread a hole or an extra electron too widely, which makes such ions too stable. An anion counts only if it holds its electron, in ωB97M-V and at its own structure, since the energy of one that doesn't depends on the basis.", "CCSD(T)": "On BHandHLYP's determinant of the same state, in x2c-QZVPPall with diffuse s to f functions (on H, x2c-TZVPPall with diffuse s and p). The empty orbitals are cut to the natural ones with fillings over about 10⁻⁴, and MP2 adds the rest. The valence is correlated, with the outer core of groups 1 to 12 and the filled d shell of groups 13 and 14. It isn't extrapolated to a complete basis.", "shared_terms": "Every method's value includes the same spin–orbit shift, from two-component X2C with Boettger's screening, in a split-valence basis, with 30% exact and 70% non-collinear Slater exchange, whose spin part is scaled where a transition metal's spin would otherwise change. In tests that scaling itself lowered a state by up to 0.14 eV (2% of an ionisation energy), and which states had it isn't recorded. The shift can also miss much of a degenerate level's lowering, which matters most in small radicals of heavy metals. Adiabatic values and thresholds are for 0 K, with the same unscaled zero-point energies. Vertical ones have none. An affinity is positive where the anion lies below the neutral.", "neutrals_whose_search_was_refined_in_PBE0-D3(BJ)_in_dft": ["ScCl3(CO)", "ScCl3", "CO"]}, "checks_against_measurements": ["On 24 measured vertical ionisation energies of transition metals' compounds (d⁰ and d¹⁰ halides and oxides, metallocenes and two carbonyls), ωB97M-V is off by a mean of 0.22 eV (2.3%), which passes the limit of 5% that was set beforehand, as do its trends. It had no case like this one, so this counts as unchecked.", "On 23 measured adiabatic ionisation energies of transition metals' compounds (small oxides, carbonyls, Cp compounds and three monofluorides), ωB97M-V is off by a mean of 0.22 eV (2.9%), which passes the limit of 5% that was set beforehand, as do its trends. It had no case like this one, so this counts as unchecked.", "On 36 measured adiabatic electron affinities of transition metals' compounds (mostly oxides and carbonyls, with only two halides), ωB97M-V is off by a mean of 0.20 eV (9.8%), which passes the limit of 12% that was set beforehand, as do its trends. It had no case like this one, so this counts as unchecked.", "On 14 measured vertical detachment energies (two thirds of them of metal halides' closed-shell anions), ωB97M-V is off by a mean of 0.13 eV (2.7%), but that is too few to judge. It gave no value for 1 more. Its mean signed error is -2.0%, and its largest is 0.22 eV. Its differences between related molecules are 17% off, and 5 of the 5 that are clearly not zero have the right sign. The other methods' mean errors are PBE0-D3(BJ) 11.1% on 14, r²SCAN-D4 15.0% on 14, B2GP-PLYP-D3(BJ) 5.4% on 14, CCSD(T) 1.2% on 14.", "On 16 measured thresholds of dissociative ionisation (of halomethanes, three hydrides and three carbonyls), ωB97M-V is off by a mean of 0.25 eV (2.1%), which passes the limit of 3% that was set beforehand, as do its trends. It had no case like this one, so this counts as unchecked.", "Vertical affinities and the other thresholds have no check of their own."], "check_of_the_search": "120 of these molecules, of up to 25 atoms, were drawn at random and calculated again from other starts, with twice the search. Of 63 main-group ones, 59 kept their ionisation energies and adiabatic affinity within 0.05 eV (about 0.5% of an ionisation energy), and in 1 a value changed by over 0.2 eV or only one search found the ion. Of 57 with a transition metal, 54 kept their ionisation energies and adiabatic affinity within 0.05 eV (about 0.5% of an ionisation energy), and in none a value changed by over 0.2 eV or only one search found the ion.", "check_in_a_second_code": "Psi4 1.11 repeated ωB97M-V's single points for 56 small molecules drawn at random, from its own first guess and with no search for the electronic state. Of 99 adiabatic ionisation energies and affinities, 88 agree within 0.02 eV (about 0.2% of an ionisation energy, or 1% of an affinity), and 9 differ by over 0.1 eV. In 8 of those Psi4's total energies are the higher, as they would be if it stopped in a higher state. The median difference is 0.3 meV. ", "doubts": ["Some of these results are doubtful; see the notes after them."], "ionisation": {"vertical_ionisation_energy": {"eV": {"ωB97M-V": 11.38, "PBE0-D3(BJ)": 10.87, "r²SCAN-D4": 10.61, "B2GP-PLYP-D3(BJ)": 11.19, "CCSD(T)": 11.45}, "agreement": "They agree on its sign, and span 0.84 eV (7% of ωB97M-V's).", "of_which_eV": {"spin–orbit": 0.0}}, "adiabatic_ionisation_energy": {"eV": {"ωB97M-V": 10.62, "PBE0-D3(BJ)": 10.43, "r²SCAN-D4": 10.39, "B2GP-PLYP-D3(BJ)": 10.6, "CCSD(T)": 10.73}, "agreement": "They agree on its sign, and span 0.34 eV (3% of ωB97M-V's).", "of_which_eV": {"zero-point": 0.0, "spin–orbit": 0.0}}, "the_ion's_relaxation_from_the_neutral's_structure_in_ωB97M-V_eV": -0.76, "the_orbital_that_is_emptied_in_ωB97M-V": {"percent_on": {"Cl 3p": 100}, "rms_radius_Å": 2.5, "without_that_electron_it_is_a": "doublet"}}, "attachment": {"vertical_electron_affinity": {"eV": {"ωB97M-V": 1.14, "PBE0-D3(BJ)": 1.32, "r²SCAN-D4": 1.36, "B2GP-PLYP-D3(BJ)": 0.99, "CCSD(T)": 0.87}, "agreement": "They agree on its sign, and span 0.49 eV (43% of ωB97M-V's).", "of_which_eV": {"spin–orbit": 0.0}}, "adiabatic_electron_affinity": {"eV": {"ωB97M-V": 1.92, "PBE0-D3(BJ)": 2.08, "r²SCAN-D4": 2.14, "B2GP-PLYP-D3(BJ)": 1.85, "CCSD(T)": 1.77}, "agreement": "They agree on its sign, and span 0.37 eV (19% of ωB97M-V's).", "of_which_eV": {"zero-point": 0.03, "spin–orbit": 0.0}}, "anion's_vertical_detachment_energy": {"eV": {"ωB97M-V": 2.63, "PBE0-D3(BJ)": 2.76, "r²SCAN-D4": 2.73, "B2GP-PLYP-D3(BJ)": 2.48, "CCSD(T)": 2.41}, "agreement": "They agree on its sign, and span 0.35 eV (13% of ωB97M-V's).", "of_which_eV": {"spin–orbit": 0.0}}, "the_ion's_relaxation_from_the_neutral's_structure_in_ωB97M-V_eV": -0.76, "the_extra_electron's_orbital_in_the_relaxed_anion_in_ωB97M-V": {"percent_on": {"C 2p": 36, "Sc 3d": 25, "O 2p": 18, "Cl 3p": 6, "beyond the free atoms' filled and partly filled shells": 14}, "rms_radius_Å": 1.8, "without_that_electron_it_is_a": "singlet"}}, "breaking": {"a_threshold_is": "The least energy that an electron has to bring, for two parts at rest in their lowest forms. An ion can appear later than that, since no barrier or rate of breaking is calculated, and attachment happens only at the molecule's resonances, which aren't calculated either. A negative threshold means that the step gives out energy. To break a bond into neutrals or an ion pair, an electron usually has to excite the molecule first, which can take several eV more than the energy given. Only the breaks that are listed were calculated, and another, such as one within a ligand or the loss of H2 or HX, may need less.", "breaks": [{"parts": [{"species": "ScCl2(CO)", "name": "carbonyldichloroscandium", "spins": {"ScCl2(CO)": "doublet", "ScCl2(CO)⁺": "singlet", "ScCl2(CO)⁻": "triplet"}, "in_ωB97M-V_eV": {"adiabatic ionisation energy": 7.13, "adiabatic electron affinity": 1.34}}, {"species": "Cl", "name": "chlorine atom", "spins": {"Cl": "doublet", "Cl⁺": "triplet", "Cl⁻": "singlet"}, "in_ωB97M-V_eV": {"adiabatic ionisation energy": 12.99, "adiabatic electron affinity": 3.59}}], "thresholds": [{"bond dissociation energy at 0 K": "ScCl3(CO) → ScCl2(CO) + Cl", "eV": {"ωB97M-V": 4.78, "PBE0-D3(BJ)": 4.61, "r²SCAN-D4": 4.64, "B2GP-PLYP-D3(BJ)": 4.93, "CCSD(T)": 5.09}, "agreement": "They agree on its sign, and span 0.48 eV (10% of ωB97M-V's).", "of_which_eV": {"zero-point": -0.05, "spin–orbit": -0.04}}, {"dissociative ionisation": "e⁻ + ScCl3(CO) → ScCl2(CO)⁺ + Cl + 2 e⁻", "eV": {"ωB97M-V": 11.91, "PBE0-D3(BJ)": 11.85, "r²SCAN-D4": 11.88, "B2GP-PLYP-D3(BJ)": 11.94, "CCSD(T)": 11.99}, "agreement": "They agree on its sign, and span 0.14 eV (1% of ωB97M-V's).", "of_which_eV": {"zero-point": -0.03, "spin–orbit": -0.04}, "dissociation_energy_of_ScCl3(CO)⁺_into_these_in_ωB97M-V_eV": 1.29}, {"dissociative ionisation": "e⁻ + ScCl3(CO) → ScCl2(CO) + Cl⁺ + 2 e⁻", "eV": {"ωB97M-V": 17.77, "PBE0-D3(BJ)": 17.59, "r²SCAN-D4": 17.67, "B2GP-PLYP-D3(BJ)": 17.82, "CCSD(T)": 17.99}, "agreement": "They agree on its sign, and span 0.40 eV (2% of ωB97M-V's).", "of_which_eV": {"zero-point": -0.05, "spin–orbit": -0.01}, "dissociation_energy_of_ScCl3(CO)⁺_into_these_in_ωB97M-V_eV": 7.15}, {"dissociative attachment": "e⁻ + ScCl3(CO) → ScCl2(CO)⁻ + Cl", "eV": {"ωB97M-V": 3.44, "PBE0-D3(BJ)": 3.13, "r²SCAN-D4": 3.11, "B2GP-PLYP-D3(BJ)": 3.61, "CCSD(T)": 3.71}, "agreement": "They agree on its sign, and span 0.60 eV (17% of ωB97M-V's).", "of_which_eV": {"zero-point": -0.06, "spin–orbit": -0.04}, "dissociation_energy_of_ScCl3(CO)⁻_into_these_in_ωB97M-V_eV": 5.36}, {"dissociative attachment": "e⁻ + ScCl3(CO) → ScCl2(CO) + Cl⁻", "eV": {"ωB97M-V": 1.19, "PBE0-D3(BJ)": 1.09, "r²SCAN-D4": 1.07, "B2GP-PLYP-D3(BJ)": 1.42, "CCSD(T)": 1.57}, "agreement": "They agree on its sign, and span 0.50 eV (42% of ωB97M-V's).", "of_which_eV": {"zero-point": -0.05, "spin–orbit": 0.0}, "dissociation_energy_of_ScCl3(CO)⁻_into_these_in_ωB97M-V_eV": 3.12}, {"ion pair": "e⁻ + ScCl3(CO) → ScCl2(CO)⁺ + Cl⁻ + e⁻", "eV": {"ωB97M-V": 8.33, "PBE0-D3(BJ)": 8.33, "r²SCAN-D4": 8.31, "B2GP-PLYP-D3(BJ)": 8.43, "CCSD(T)": 8.47}, "agreement": "They agree on its sign, and span 0.16 eV (2% of ωB97M-V's).", "of_which_eV": {"zero-point": -0.03, "spin–orbit": 0.0}}]}, {"parts": [{"species": "ScCl3", "name": "scandium trichloride", "spins": {"ScCl3": "singlet", "ScCl3⁺": "doublet", "ScCl3⁻": "doublet"}, "in_ωB97M-V_eV": {"adiabatic ionisation energy": 10.93, "adiabatic electron affinity": 1.92}}, {"species": "CO", "name": "carbon monoxide", "spins": {"CO": "singlet", "CO⁺": "doublet"}, "in_ωB97M-V_eV": {"adiabatic ionisation energy": 14.21}, "notes": ["No form of CO⁻ was found that holds its electron and lies less than 1 eV above CO, in ωB97X-D3(BJ) and without zero-point energy."]}], "thresholds": [{"bond dissociation energy at 0 K": "ScCl3(CO) → ScCl3 + CO", "eV": {"ωB97M-V": 0.64, "PBE0-D3(BJ)": 0.69, "r²SCAN-D4": 0.71, "B2GP-PLYP-D3(BJ)": 0.73, "CCSD(T)": 0.73}, "agreement": "They agree on its sign, and span 0.09 eV (14% of ωB97M-V's).", "of_which_eV": {"zero-point": -0.06, "spin–orbit": 0.0}}, {"dissociative ionisation": "e⁻ + ScCl3(CO) → ScCl3⁺ + CO + 2 e⁻", "eV": {"ωB97M-V": 11.57, "PBE0-D3(BJ)": 11.42, "r²SCAN-D4": 11.36, "B2GP-PLYP-D3(BJ)": 11.68, "CCSD(T)": 11.79}, "agreement": "They agree on its sign, and span 0.43 eV (4% of ωB97M-V's).", "of_which_eV": {"zero-point": -0.06, "spin–orbit": 0.0}, "dissociation_energy_of_ScCl3(CO)⁺_into_these_in_ωB97M-V_eV": 0.95}, {"dissociative ionisation": "e⁻ + ScCl3(CO) → ScCl3 + CO⁺ + 2 e⁻", "eV": {"ωB97M-V": 14.85, "PBE0-D3(BJ)": 14.66, "r²SCAN-D4": 14.54, "B2GP-PLYP-D3(BJ)": 14.76, "CCSD(T)": 14.73}, "agreement": "They agree on its sign, and span 0.31 eV (2% of ωB97M-V's).", "of_which_eV": {"zero-point": -0.05, "spin–orbit": 0.0}, "dissociation_energy_of_ScCl3(CO)⁺_into_these_in_ωB97M-V_eV": 4.23}, {"dissociative attachment": "e⁻ + ScCl3(CO) → ScCl3⁻ + CO", "eV": {"ωB97M-V": -1.29, "PBE0-D3(BJ)": -1.17, "r²SCAN-D4": -1.13, "B2GP-PLYP-D3(BJ)": -1.05, "CCSD(T)": -1.02}, "agreement": "They agree on its sign, and span 0.27 eV (21% of ωB97M-V's).", "of_which_eV": {"zero-point": -0.08, "spin–orbit": 0.0}, "dissociation_energy_of_ScCl3(CO)⁻_into_these_in_ωB97M-V_eV": 0.64}, {"ion pair": "e⁻ + ScCl3(CO) → ScCl3⁻ + CO⁺ + e⁻", "eV": {"ωB97M-V": 12.93, "PBE0-D3(BJ)": 12.81, "r²SCAN-D4": 12.71, "B2GP-PLYP-D3(BJ)": 12.97, "CCSD(T)": 12.98}, "agreement": "They agree on its sign, and span 0.27 eV (2% of ωB97M-V's).", "of_which_eV": {"zero-point": -0.07, "spin–orbit": 0.0}}]}], "notes": ["In ωB97M-V the lowest dissociative ionisation here is e⁻ + ScCl3(CO) → ScCl3⁺ + CO + 2 e⁻, at 11.57 eV. It's the lowest in the other methods too.", "In ωB97M-V the lowest dissociative attachment here is e⁻ + ScCl3(CO) → ScCl3⁻ + CO, at -1.29 eV. It's the lowest in the other methods too."]}, "structures": [{"species": "ScCl3(CO)", "spin": "singlet", "in_ωB97X-D3(BJ)": {"parts": [{"part": "Sc", "count": 1, "Hirshfeld_charge_e": 0.53}, {"part": "Cl", "count": 3, "distances_Å": {"Sc–Cl": 2.28}, "Hirshfeld_charge_e": -0.24}, {"part": "CO", "count": 1, "distances_Å": {"Sc–C": 2.44}, "Hirshfeld_charge_e": 0.21}], "angles_degrees": {"C–Sc–Cl": [93, 94], "Cl–Sc–Cl": [119, 120]}, "zero_point_energy_eV": 0.298, "harmonic_wavenumbers_cm⁻¹": "40 42 86 92 93 264 276 278 355 481 481 2326", "atoms_Å": "Sc 0.000 0.000 0.000; Cl 1.233 -1.352 -1.360; Cl 0.223 2.264 -0.170; Cl -1.063 -0.895 1.809; C -1.984 -0.060 -1.419; O -2.894 -0.078 -2.067"}}, {"species": "ScCl3(CO)⁺", "spin": "doublet", "⟨S²⟩_in_ωB97M-V": 0.76, "starts_relaxed": {"by the learned potential": 20, "by DFT": 9}, "in_ωB97X-D3(BJ)": {"parts": [{"part": "Sc", "count": 1, "Hirshfeld_charge_e": 0.71, "Hirshfeld_spin": 0.0}, {"part": "Cl", "count": 2, "distances_Å": {"Sc–Cl": 2.354}, "Hirshfeld_charge_e": 0.06, "Hirshfeld_spin": 0.5}, {"part": "Cl", "count": 1, "distances_Å": {"Sc–Cl": 2.204}, "Hirshfeld_charge_e": -0.11, "Hirshfeld_spin": 0.0}, {"part": "CO", "count": 1, "distances_Å": {"Sc–C": 2.475}, "Hirshfeld_charge_e": 0.29, "Hirshfeld_spin": 0.0}], "angles_degrees": {"C–Sc–Cl": [105, 114], "Cl–Sc–Cl": [68, 126, 127]}, "zero_point_energy_eV": 0.294, "harmonic_wavenumbers_cm⁻¹": "25 32 56 62 203 238 258 258 304 403 534 2363", "atoms_Å": "Sc 0.000 0.000 0.000; Cl 1.976 -0.544 -1.157; Cl 1.383 1.881 -0.295; Cl -0.680 -0.834 1.924; C -2.022 0.027 -1.427; O -2.947 0.028 -2.045"}}, {"species": "ScCl3(CO)⁻", "spin": "doublet", "⟨S²⟩_in_ωB97M-V": 0.75, "starts_relaxed": {"by the learned potential": 20, "by DFT": 8}, "in_ωB97X-D3(BJ)": {"parts": [{"part": "Sc", "count": 1, "Hirshfeld_charge_e": 0.32, "Hirshfeld_spin": 0.38}, {"part": "Cl", "count": 2, "distances_Å": {"Sc–Cl": 2.367}, "Hirshfeld_charge_e": -0.35, "Hirshfeld_spin": 0.01}, {"part": "Cl", "count": 1, "distances_Å": {"Sc–Cl": 2.38}, "Hirshfeld_charge_e": -0.38, "Hirshfeld_spin": 0.03}, {"part": "CO", "count": 1, "distances_Å": {"Sc–C": 2.185}, "Hirshfeld_charge_e": -0.23, "Hirshfeld_spin": 0.57}], "angles_degrees": {"C–Sc–Cl": [103, 112], "Cl–Sc–Cl": [110, 111, 118]}, "zero_point_energy_eV": 0.271, "harmonic_wavenumbers_cm⁻¹": "35 55 87 91 102 240 289 296 383 402 426 1967", "atoms_Å": "Sc 0.000 0.000 0.000; Cl 1.485 -1.331 -1.275; Cl 0.693 2.277 -0.021; Cl -0.507 -0.690 2.207; C -1.899 -0.273 -1.045; O -2.910 -0.394 -1.604"}}], "notes_on_the_results": {"doubts": ["ωB97M-V is 0.37 eV from CCSD(T) for e⁻ + ScCl3(CO) → ScCl2(CO) + Cl⁻, so the main value is unsure.", "The singlet of ScCl2(CO)⁻ lies too close to its triplet to be sure of its spin."]}, "run_times": ["ωB97X-D3(BJ) relaxations of a neutral species, with its vibrations, and its single points in four functionals and with spin–orbit coupling, and its ions at that structure, its Hartree–Fock orbitals and its dipole in small fields, in PySCF (6 atoms): 460 s on 8 vCPUs (AMD EPYC).", "CCSD(T) in a quadruple-zeta basis, in PySCF, 12 runs (5 to 6 atoms): 160 to 4,640 s each on 16 vCPUs (AMD EPYC, Intel Xeon).", "search over the ions' shapes, conformers and spins, with the learned potential OrbMol-v2, 3 runs (4 to 6 atoms): 24 to 29 s each on 4 vCPUs (AMD EPYC).", "ωB97X-D3(BJ) relaxations of a cation, with its vibrations, and its single points in four functionals and with spin–orbit coupling, in PySCF (6 atoms): 803 s on 8 vCPUs (AMD EPYC).", "ωB97X-D3(BJ) relaxations of an anion, with its vibrations, and its single points in four functionals and with spin–orbit coupling, in PySCF (6 atoms): 701 s on 8 vCPUs (AMD EPYC).", "ωB97X-D3(BJ) relaxations of a cation, with a single point in ωB97M-V, in PySCF, 2 runs (5 to 6 atoms): 53 to 78 s each on 4 vCPUs (AMD EPYC, Intel Xeon).", "search over shapes, conformers and spins, with the learned potential OrbMol-v2 (5 atoms): 22 s on 4 vCPUs (AMD EPYC).", "ωB97X-D3(BJ) relaxations of a neutral species, with its vibrations, and its single points in four functionals and with spin–orbit coupling, and its ions at that structure, its Hartree–Fock orbitals and its dipole in small fields, in PySCF, 4 runs (1 to 5 atoms): 20 to 1,490 s each on 4 vCPUs (AMD EPYC, Intel Xeon).", "ωB97X-D3(BJ) relaxations of a cation, with its vibrations, and its single points in four functionals and with spin–orbit coupling, in PySCF, 4 runs (1 to 5 atoms): 14 to 424 s each on 4 vCPUs (AMD EPYC).", "ωB97X-D3(BJ) relaxations of an anion, with its vibrations, and its single points in four functionals and with spin–orbit coupling, in PySCF, 3 runs (1 to 5 atoms): 13 to 1,980 s each on 4 vCPUs (AMD EPYC).", "CCSD(T) in a quadruple-zeta basis, in PySCF, 5 runs (1 to 2 atoms): 6 to 11 s each on 4 vCPUs (AMD EPYC).", "CCSD(T) in a quadruple-zeta basis, in PySCF, 6 runs (4 atoms): 99 to 1,085 s each on 8 vCPUs (AMD EPYC).", "ωB97X-D3(BJ) relaxations of an anion, in PySCF (2 atoms): 14 s on 4 vCPUs (AMD EPYC)."]}